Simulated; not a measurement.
{"formula": "VFe2Pd5", "space_group": "Pbam", "property": "magnetic ground state among collinear orders", "method": {"name": "r²SCAN", "program": "dft", "known_error": "On metals of V to Ni other than oxides and halides in our tests, it told rightly whether a magnet has a net moment or is an antiferromagnet in 82 of 96, made strong magnets' net moments 14% too large on average, and gave moments to 13 of 22 that have no magnetic order. Its competing phases and elements may have used any of our builds. Put on one zero, their energies agreed within 0.13 meV per atom in nine of ten, but about one magnetic run in fifty ended in another state."}, "notes": ["The moments are spins alone, and a site's is that within a sphere whose radius is about 0.4 of its atom's shortest bond.", "A label such as Pd1 counts that element's sites, in the structure's order.", "Moments that are too large can reverse the polarisation's sign, as they do in iron.", "r²SCAN puts the magnetic metals Cr, Fe and Co too low in energy beside many of their compounds, so one that has been made can seem unstable, most of all where that element is among its competing phases.", "In our tests r²SCAN made most magnetic metals' net moments too large, a few by over half. A weak moment can be several times too large, and even a large one may not be real."], "caution": "Some of these results are doubtful; see the notes after them.", "structure": {"cell": {"a": 5.435, "b": 10.874, "c": 3.851}, "sites": [["V", "2a", 0, 0, 0], ["Fe", "4h", 0.2438, 0.3739, 0.5], ["Pd", "2c", 0, 0.5, 0], ["Pd", "4g", 0.0121, 0.7548, 0], ["Pd", "4h", 0.2397, 0.1196, 0.5]], "relaxed_in": "r²SCAN", "starting_structure": "a calculated one from the Alexandria database"}, "values": {"magnetic_order": "ferrimagnetic", "kind_of_order_is_decided_in_this_method": true, "net_moment_μB_per_formula_unit": 5.01, "magnetisation_T": 0.51, "site_moments_μB": {"V": -2.07, "Fe": 3.37, "Pd1": 0.18, "Pd2": 0.22, "Pd3": 0.17}, "spin_polarisation_at_fermi_level_percent": -51, "list_of_orders": [{"order": "the ground state's order (spins opposed in all of the Fe–V pairs at 2.74 Å, none of the Fe–Fe pairs at 3.82 Å and all of the Fe–V pairs at 4.69 Å)", "energy_meV_per_magnetic_atom": 0}, {"order": "spins opposed in all of the Fe–V pairs at 2.74 Å, 2/3 of the Fe–Fe pairs at 3.82 Å and half of the Fe–V pairs at 4.69 Å", "energy_meV_per_magnetic_atom": 41}, {"order": "spins opposed in all of the Fe–V pairs at 2.74 Å, 2/3 of the Fe–Fe pairs at 3.82 Å and 1/4 of the Fe–V pairs at 4.69 Å", "energy_meV_per_magnetic_atom": 60}]}, "ground_state": {"method": "r²SCAN", "program": "dft", "energy_above_hull_meV_per_atom": 21}, "notes_on_the_results": {"notes": ["By their coarse meshes of k-points, the list's energies can be several meV off.", "The polarisation is averaged over about 0.1 eV, and is negative since it favours the minority spin.", "Spins are opposed in all of the Fe–V pairs at 2.74 Å and in none of the Fe–Fe pairs at 3.82 Å.", "This is the lowest state found from 26 collinear starts. The list's distances and energies, per V or Fe atom, are from rougher runs with fewer k-points, on the structure relaxed from parallel spins. Some spins of a parallel start turned over by themselves, so there is no relaxed parallel state to compare with. The list leaves out further states, from +95 up."]}}